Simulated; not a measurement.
{"formula": "Ba3HfP3", "space_group": "P2_1/c", "property": "electric field gradients and quadrupole couplings", "method": {"name": "r²SCAN+rVV10", "program": "dft", "known_error": "In our tests on 74 crystals, 83 quadrupole couplings of various elements lay typically 10% from the measured ones, and within 25% four times in five, though small ones can be far off."}, "notes": ["The gradients are for atoms at rest. Vzz is the tensor's principal value of largest size. A coupling is the size of eQVzz/h, for the isotope's tabulated quadrupole moment Q (Stone, IAEA, INDC(NDS)-0833, 2021). A site's number counts its element's sites in the structure's order.", "Spin–orbit coupling is left out, which can move the gradients at and beside Hf. In our tests it moved some heavy elements' by next to nothing, and Bi's in Bi₂Se₃ by over half."], "caution": "Some of these results are doubtful; see the notes after them.", "structure": {"cell": {"a": 9.169, "b": 7.85, "c": 12.553, "beta": 93.69}, "sites": [["Ba", "4e", 0.0589, 0.1506, 0.1423], ["Ba", "4e", 0.3368, 0.7113, 0.7961], ["Ba", "4e", 0.393, 0.2286, 0.9287], ["Hf", "4e", 0.1588, 0.5891, 0.0611], ["P", "4e", 0.1034, 0.0538, 0.3828], ["P", "4e", 0.2569, 0.6207, 0.5254], ["P", "4e", 0.3439, 0.0764, 0.6707]], "relaxed_in": "r²SCAN+rVV10", "starting_structure": "a calculated one from the Alexandria database"}, "values": {"sites": {"Ba1": {"Vzz_1e21_V_per_m2": 6.79, "asymmetry": 0.75, "Vzz_axis": "at 61° to its shortest bond (to P)", "isotope": "137Ba", "quadrupole_coupling_size_MHz": 38.8, "highest_NQR_line_MHz": 21.1}, "Ba2": {"Vzz_1e21_V_per_m2": -6.57, "asymmetry": 0.64, "Vzz_axis": "at 89° to its shortest bond (to P)", "isotope": "137Ba", "quadrupole_coupling_size_MHz": 37.5, "highest_NQR_line_MHz": 20.0}, "Ba3": {"Vzz_1e21_V_per_m2": -7.03, "asymmetry": 0.9, "Vzz_axis": "towards a neighbouring P", "isotope": "137Ba", "quadrupole_coupling_size_MHz": 40.1, "highest_NQR_line_MHz": 22.6}, "Hf": {"Vzz_1e21_V_per_m2": -11.8, "asymmetry": 0.92, "isotope": "177Hf", "quadrupole_coupling_size_MHz": 966, "highest_NQR_line_MHz": 188}, "P1": {"Vzz_1e21_V_per_m2": 3.71, "asymmetry": 0.58}, "P2": {"Vzz_1e21_V_per_m2": -3.31, "asymmetry": 0.35}, "P3": {"Vzz_1e21_V_per_m2": -4.66, "asymmetry": 0.35}}}, "ground_state": {"method": "r²SCAN+rVV10", "program": "dft", "energy_above_hull_meV_per_atom": 31, "magnetic_order": "none"}, "notes_on_the_results": {"notes": ["At Hf, P1, P2 and P3, a coarser mesh of k-points may change the gradient by up to a quarter, or by 0.04 × 10²¹ V/m² where it is small.", "Where the asymmetry is near 1, Vzz's sign and axis say little.", "The remaining notes are on the crystal's structure and ground state.", "The ground state's Fermi level lies about 0.4 eV above a gap of about 1.3 eV, with 4 electrons between them for every 28 atoms."]}, "run_times": {"this_property": ["r²SCAN+rVV10 single point with electric field gradients, 2 runs (28 atoms): 39 s (72 k-points) and 49 s (120 k-points) on 16 vCPUs (Intel Xeon)."]}}